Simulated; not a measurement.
{"defect": "C in place of Si (an antisite)", "passivant": "H", "place": "0.9 Å into the 4H-SiC from interface 1, 4H-SiC(11-20) under nitrided SiO₂", "stack": "nitrided SiO₂ on 4H-SiC(11-20)", "series": ["H beside C on the Si site of 4H-SiC in a stack of nitrided SiO₂ on 4H-SiC(11-20), by its depth at interface 1, 4H-SiC(11-20) under nitrided SiO₂"], "model": "The clean cell has 251 atoms and is 10.7 × 10.1 Å in the plane. It repeats 15 Å of 4H-SiC and 12 Å of amorphous SiO₂, with no vacuum. In the plane the 4H-SiC has r²SCAN's lattice constant (a = 3.078 Å). The film is one small, fully bonded network of about 2.3 g/cm³, which stands in for the glass. Each face has seven Si–O and one C–Si bonds to the film, with six threefold N atoms in place of C. The cell is one of 48 networks that were annealed by switching bonds under a model of springs, with four H atoms on chosen sorts of site. The learned potential PET-MAD relaxed the lowest, and r²SCAN chose among eight for a low energy, a clean gap, a small field in the channel and a usual density. The cell was aged until 47 anneals and pushes with PET-MAD proposed nothing that r²SCAN put 0.01 eV lower. r²SCAN then relaxed its atoms and its period. A real interface has many local structures, and this is only one.", "method": "Plane-wave PAW DFT in our DFT code, with waves that fade out about a cutoff of 510 eV and end at 561, the one k-point (¼, ¼, ¼) and 0.01 eV of Gaussian smearing. The meta-GGA r²SCAN and the screened hybrid HSE06 each relaxed all the atoms, at a fixed lattice. The learned potential PET-MAD, which knows no charge, relaxed 48 starts of the bare defect and 82 with the passivant, and proposed their forms. Rough neutral single points, and then the relaxed states' orbitals, suggested which charges could be stable with the Fermi level between about -1.6 and 4.7 eV on HSE06's scale below. No charge past ±4 was tried, nor past ±2 in a cell that differs from the clean one only by an O atom or an added H. r²SCAN relaxed the likeliest forms, and any that were built by rule, with the charge +4, +3, +2, +1, 0, −1 or −2 when bare and +4, +3, +2, +1, 0 or −1 with the passivant. In each charge that the bare defect or the passivated one held, it also relaxed any new form among the lowest two that another learned potential found from those forms and 32 or more distortions. For the bare and the passivated defect that search had two rounds, whose starts and forms are counted together, repeats included. The second had more and other distortions, and handed up to twice as many forms to r²SCAN. HSE06 relaxed the lowest of them, and further starts. Each charge's lowest state was then solved again with a free spin and a search for lower electronic states. A charge counts only if it stays at the defect, and its periodic images are removed by this study's own solution of Komsa and Pasquarello's model for layered dielectrics. The single points are only of the charges that HSE06 holds. So small a cell can't show a shallow level. A layer's band edges are calculated apart, in the same functional on a k-mesh, and lined up by the potential at its inner atoms. They are the bulk material's, and lack a thin layer's confinement, though a monolayer's are those of the lone sheet. A crystal's have r²SCAN's shift from spin–orbit coupling, which nothing else has, and a glass's lie in the tails of its bands. No energy has vibrations or temperature.", "known_errors": "Against 10 measured activation energies of H₂'s reaction with dangling bonds and of the H's loss, with zero-point terms, HSE06 was 0.35 eV off on average (16% of their size). That missed our marks, but beat predicting no change between like cases. The others' mean misses were: HISS 0.36 eV (17%), r²SCAN 0.39 eV (18%). At the Si and Ge of a channel, its barriers counted from H₂ in the gas were on average 0.33 eV too low (21%), and its energies to free an H atom 0.48 eV too high (18%). Some of the measured barriers count from H₂ dissolved in the oxide, which could move that first error by 0.1 eV (6%) either way. Those are all in Si, SiGe, SiC or SiO₂, and no other material's, passivant's or step's energy was checked. r²SCAN's anharmonic X–H stretches were on average 2.6% from 12 measured ones, some of them on free surfaces. That failed our check, as it did no better between like cases than predicting no change. Against 10 measured levels of dangling bonds at Si and SiC under SiO₂, HSE06 was 0.58 eV off on average (28% of the gap). That failed our check, as it did no better between like cases than predicting no change. On Si its +1/0 levels were on average 0.31 eV too low (28%), and its 0/−1 levels 0.13 eV too high (12%). On SiC those of a C adatom over a second-layer C, which may not be the measured centre, were 2.01 eV too high (62%). On the hollow site, which was tried afterwards, its +1/0 level was 0.43 eV too low (13%), and its 0/−1 level 0.92 eV too high (28%). Against 46 measured levels of main-group defects in bulk crystals, placed in the middle of such stacks' channels, HSE06 gave a value for 43, and was 0.13 eV off on average (7% of the gap). That missed our marks, but beat predicting no change between like cases. Against 24 measured levels of transition metals placed likewise, HSE06 was 0.18 eV off on average (13% of the gap). That passed our check. Against 9 measured levels in insulators, which are less surely assigned, HSE06 gave a value for 7, and was 0.54 eV off on average (8% of the insulator's calculated gap), mostly too low. That missed our marks, but beat predicting no change between like cases. Against 36 measured valence offsets at insulators, HSE06 was 0.73 eV off on average (36% of their size), mostly too low. That missed our marks, but beat predicting no change between like cases. HSE06's isotropic hyperfine couplings were a median of 22% from 9 measured ones. That missed our marks, but beat predicting no change between like cases. A 4×4 k-mesh moved r²SCAN's formation energies of seven defects by up to 0.03 eV (about 1%) in a stack on Si that is 12 Å wide, and a Si vacancy's by 0.18 eV (about 5%) in one of 11 Å. The search for forms had one round unless the method says two, and it can miss a lower one, above all in a glass. After one round, a harder search put some charge over 0.1 eV lower in r²SCAN in 18 of 70 random defects, by 0.55 eV on average (19% of those formation energies) and up to 1.3. After two, a third round did so in 8 of 50 others, by 0.47 eV on average (23% of those formation energies) and up to 1.0. A state with fewer than two unpaired electrons had our DFT code's light search for lower electronic states, and its standard one lowered none of 180 such states. In 139 defects, VASP's r²SCAN levels on the same structures differed by 0.02 eV on average (0.8% of the first layer's HSE06 gap). In 73 cases drawn at random, a wider search from another seed found a passivated form over 0.1 eV lower in r²SCAN for 21, by up to 3.44 eV (74% of its binding energy). In 69 cases, VASP's r²SCAN binding energy on the same structures differed by 0.03 eV on average (0.5%).", "notes": ["In HSE06's charge +1 and 0 the passivant isn't bonded to C252, as it is in the rest. A level between the two sorts moves the passivant, which may have a barrier.", "The lone interstitial: In HSE06's charge +1 it brings the new bond C82–H252. In HSE06's charge −1 it brings the new bonds Si69–H252, Si83–H252, Si95–H252 and Si101–H252.", "Bare: At a level outside the gap of 4H-SiC, one of the two charges would in time give its carrier to those bands. It stays at the defect here, since this thin cell's gap is wider or its own atoms hold it."], "conventions": "Edges, levels and orbitals count from each functional's own valence edge of 4H-SiC, where that layer comes nearest to the bare defect, though a lone interstitial inside that layer counts from the edge at its own place. A built-in field makes that edge vary with depth, which moves any energy that changes the charge. A binding energy is what it takes to remove the passivant, and a reaction energy is negative where passivation gives energy off. An energy at an edge or at mid-gap has the Fermi level there in 4H-SiC, and each defect in its lowest held charge. Atoms keep their numbers in the clean stack, added ones follow those, and z runs across the layers. Each near atom is at its periodic image nearest the defect, so a bond may cross the cell's edge. An IAO charge is an atom's charge in our DFT code's intrinsic atomic orbitals.", "band_edges_eV": {"HSE06": {"4H-SiC": {"valence": 0.0, "conduction": 3.13}, "amorphous SiO₂": {"valence": -2.53, "conduction": 4.94}}, "HISS": {"4H-SiC": {"valence": 0.0, "conduction": 3.67}, "amorphous SiO₂": {"valence": -2.92, "conduction": 5.62}}, "TASK": {"4H-SiC": {"valence": 0.0, "conduction": 2.96}, "amorphous SiO₂": {"valence": -2.37, "conduction": 6.13}}, "r²SCAN": {"4H-SiC": {"valence": 0.0, "conduction": 2.6}, "amorphous SiO₂": {"valence": -2.12, "conduction": 4.24}}, "G₀W₀ from HSE06, in the bulk crystal, on HSE06's scale, with no like correction to the defect's levels": {"known_error": "G₀W₀'s edges aren't shown to be better than the hybrids'. It has no vertex terms or vibrations, its gap of Si is 1.41 eV, or 26% over the 1.12 measured at room temperature, and a start from r²SCAN made seven crystals' gaps 6 to 15% narrower.", "4H-SiC": {"valence": -0.68, "conduction": 3.01}}}, "binding_energy_eV": {"against a free H atom": {"with both in charge +1": {"HSE06": 4.87, "HISS": 4.99, "r²SCAN": 4.75}, "with both in charge 0": {"HSE06": 2.67, "HISS": 2.91, "r²SCAN": 2.78}, "with both in charge −1": {"HSE06": 3.78, "HISS": 3.82, "r²SCAN": 3.7}, "at the valence edge": {"HSE06": 4.87, "HISS": 4.99, "r²SCAN": 4.54}, "at mid-gap": {"HSE06": 3.31, "HISS": 3.48, "r²SCAN": 3.24}, "at the conduction edge": {"HSE06": 3.5, "HISS": 3.82, "r²SCAN": 3.46}}, "against interstitial H, as found at one place 6.8 Å into the 4H-SiC": {"at the valence edge, where HSE06 gives that the charge +1": {"HSE06": 3.22, "r²SCAN": 3.26}, "at mid-gap, where HSE06 gives that the charge +1": {"HSE06": 3.24, "r²SCAN": 3.26}, "at the conduction edge, where HSE06 gives that the charge −1": {"HSE06": 2.32, "r²SCAN": 2.35}}}, "reaction_energy_at_mid-gap_eV": {"exchanging atoms with H₂ molecules": {"HSE06": -1.05, "HISS": -1.22, "r²SCAN": -0.9}}, "effect on the gap of 4H-SiC": {"bare, it has a deep level in the gap; with the passivant, it has a deep level in the gap": ["HSE06", "HISS"], "bare, it is neutral across the gap; with the passivant, it has a deep level in the gap": ["TASK", "r²SCAN"]}, "lowest_held_charges_as_the_Fermi_level_rises_through_that_gap": {"bare": {"HSE06": ["+1", "0"], "HISS": ["+1", "0", "−1"], "TASK": ["0"], "r²SCAN": ["0"]}, "passivated": {"HSE06": ["+1", "0", "−1"], "HISS": ["+1", "0", "−1"], "TASK": ["+1", "0", "−1"], "r²SCAN": ["+1", "0", "−1"]}}, "charge_transition_levels_eV": {"bare": {"+2/+1": {"HSE06": -0.43, "HISS": -0.47}, "+1/0": {"HSE06": 0.01, "HISS": 0.33, "TASK": -0.16, "r²SCAN": -0.21}, "0/−1": {"HSE06": 3.42, "HISS": 3.66, "TASK": 2.97, "r²SCAN": 2.84}, "−1/−2": {"HSE06": 3.84, "HISS": 4.51, "TASK": 3.23, "r²SCAN": 3.37}}, "passivated": {"+1/0": {"HSE06": 2.21, "HISS": 2.41, "TASK": 1.94, "r²SCAN": 1.76}, "0/−1": {"HSE06": 2.31, "HISS": 2.75, "TASK": 1.96, "r²SCAN": 1.92}}}, "agreement_of_the_functionals": {"spread_of_the_binding_energy_at_mid-gap": "0.24 eV, or 7% of HSE06's binding energy", "all_give_the_reaction_with_the_elements_one_sign": true}, "bare_at_mid-gap_in_HSE06": [{"charge": "0", "net_spin_moment_mu_B": 0, "atoms": [{"atom": "C252", "bonds_angstrom": {"O246": 1.414, "N152": 1.53, "N160": 1.573, "C140": 1.579}, "bond_angles_degrees": [107.4, 107.8, 109.0, 109.7, 110.3, 112.4], "iao_charge": 0.47}], "new_bonds_angstrom": {"C140–C252": 1.58, "N152–C252": 1.53, "N160–C252": 1.57, "O246–C252": 1.41}, "largest_move_of_a_host_atom_angstrom": {"within 5 Å": 0.35, "beyond": 0.24}, "included_correction_for_periodic_images_eV": 0.0}], "passivated_in_HSE06": [{"charge": "+1", "net_spin_moment_mu_B": 0, "atoms": [{"atom": "C252", "bonds_angstrom": {"O246": 1.321, "N152": 1.374, "C140": 1.458}, "bond_angles_degrees": [115.6, 117.1, 124.5], "iao_charge": 0.5}, {"atom": "H253", "bonds_angstrom": {"N160": 1.013}, "iao_charge": 0.32}], "new_bonds_angstrom": {"C140–C252": 1.46, "N152–C252": 1.37, "N160–H253": 1.01, "O246–C252": 1.32}, "largest_move_of_a_host_atom_angstrom": {"within 5 Å": 0.42, "beyond": 0.11}, "localised_orbitals": [{"eV": 2.61, "spin": "both", "filling": 0.0, "share_on_the_near_atoms": 0.77, "largest_shares": {"C252": 0.37, "N152": 0.08, "O246": 0.08, "C140": 0.06}}], "included_correction_for_periodic_images_eV": 0.08, "near_atoms_angstrom": {"C252": [0.2, -1.21, -0.5], "H253": [-0.25, 1.29, 0.52], "N160": [0.28, 1.43, -0.33], "O246": [0.76, -1.42, 0.67], "N152": [-1.17, -1.38, -0.54], "C140": [1.07, -1.24, -1.67], "Si143": [-0.65, 1.93, -1.72], "Si147": [1.91, 1.98, -0.11], "Si141": [-2.34, -0.62, -1.76], "O198": [-2.37, 1.68, 0.9], "O230": [2.37, 1.51, 1.4], "O224": [-0.96, 0.97, 2.9], "Si127": [0.22, -0.61, -3.29], "Si133": [2.92, -0.61, -1.66], "Si174": [1.24, -3.0, 1.14], "Si151": [-1.47, -3.14, -0.24], "Si139": [1.12, -3.22, -1.77], "C158": [0.27, -3.85, -0.19], "H162": [-0.3, 3.87, 1.06]}}, {"charge": "0", "net_spin_moment_mu_B": 1, "atoms": [{"atom": "C252", "bonds_angstrom": {"O246": 1.384, "N152": 1.44, "C140": 1.51}, "bond_angles_degrees": [114.8, 115.0, 121.0], "iao_charge": 0.24}, {"atom": "H253", "bonds_angstrom": {"N160": 1.008}, "iao_charge": 0.33}], "new_bonds_angstrom": {"C140–C252": 1.51, "N152–C252": 1.44, "N160–H253": 1.01, "O246–C252": 1.38}, "largest_move_of_a_host_atom_angstrom": {"within 5 Å": 0.43, "beyond": 0.09}, "hirshfeld_spins": {"C252": 0.52, "O246": 0.08}, "hyperfine_couplings_MHz": [{"atom": "C252", "isotope": "C-13", "isotropic": 262.2, "principal_values": [186.2, 186.4, 414.0]}, {"atom": "Si139", "isotope": "Si-29", "isotropic": -60.4, "principal_values": [-71.1, -55.2, -54.9]}, {"atom": "O246", "isotope": "O-17", "isotropic": -40.7, "principal_values": [-62.3, -31.2, -28.6]}, {"atom": "N160", "isotope": "N-14", "isotropic": 10.8, "principal_values": [8.7, 8.8, 14.8]}], "localised_orbitals": [{"eV": 1.69, "spin": "up", "filling": 1.0, "share_on_the_near_atoms": 0.87, "largest_shares": {"C252": 0.42, "N152": 0.09, "O246": 0.08, "C140": 0.07}}], "included_correction_for_periodic_images_eV": 0.0}, {"charge": "−1", "net_spin_moment_mu_B": 0, "atoms": [{"atom": "C252", "bonds_angstrom": {"H253": 1.081, "O246": 1.422, "N152": 1.496, "C140": 1.58}, "bond_angles_degrees": [103.2, 106.0, 109.6, 111.4, 112.9, 113.1], "iao_charge": 0.16}, {"atom": "H253", "bonds_angstrom": {"C252": 1.081}, "iao_charge": 0.21}], "new_bonds_angstrom": {"C140–C252": 1.58, "N152–C252": 1.5, "O246–C252": 1.42, "C252–H253": 1.08}, "largest_move_of_a_host_atom_angstrom": {"within 5 Å": 0.69, "beyond": 0.06}, "localised_orbitals": [{"eV": 0.94, "spin": "both", "filling": 1.0, "share_on_the_near_atoms": 0.73, "largest_shares": {"N160": 0.4, "H253": 0.08, "N148": 0.07}}], "included_correction_for_periodic_images_eV": 0.1}], "hydrogen's_vibrations_in_r²SCAN": {"charge": "+1", "stretches_with_only_that_bond's_atoms_moving_per_cm": [{"bond": "N160–H253", "length_angstrom": 1.015, "with_H": {"harmonic": 3515, "anharmonic_fundamental": 3369}, "with_D": {"harmonic": 2569, "anharmonic_fundamental": 2490}}], "harmonic_modes_of_its_H_with_all_other_atoms_held_per_cm": [600, 1046, 3404], "their_zero_point_energy_eV": {"H": 0.313, "D": 0.221}}, "higher_forms_with_the_passivant": {"charge +1": {"r²SCAN": [{"eV_higher": 0.45, "net_spin_moment_mu_B": 0, "new_bonds_angstrom": {"C140–C252": 1.47, "N152–H253": 1.01, "N160–C252": 1.4, "O246–C252": 1.33}}, {"eV_higher": 0.79, "net_spin_moment_mu_B": 0, "new_bonds_angstrom": {"C140–C252": 1.48, "N152–C252": 1.41, "N160–C252": 1.42, "O246–H253": 0.96}}, {"eV_higher": 1.22, "net_spin_moment_mu_B": 0, "new_bonds_angstrom": {"C140–C252": 1.59, "N146–H253": 1.03, "N152–C252": 1.54, "N160–C252": 1.58, "O246–C252": 1.43}}, {"eV_higher": 2.09, "net_spin_moment_mu_B": 0, "new_bonds_angstrom": {"C140–C252": 1.58, "N152–C252": 1.53, "N160–C252": 1.56, "O214–H253": 1.0, "O246–C252": 1.46}}, {"eV_higher": 2.17, "net_spin_moment_mu_B": 0, "new_bonds_angstrom": {"C140–C252": 1.57, "N152–C252": 1.52, "N160–C252": 1.58, "O230–H253": 1.02, "O246–C252": 1.48}}]}, "charge 0": {"r²SCAN": [{"eV_higher": 0.49, "net_spin_moment_mu_B": 1, "new_bonds_angstrom": {"C140–C252": 1.51, "N152–H253": 1.01, "N160–C252": 1.46, "O246–C252": 1.4}}, {"eV_higher": 0.65, "net_spin_moment_mu_B": 1, "new_bonds_angstrom": {"C140–C252": 1.53, "N152–C252": 1.48, "N160–C252": 1.48, "O246–H253": 0.96}}, {"eV_higher": 0.7, "net_spin_moment_mu_B": 1, "new_bonds_angstrom": {"C140–C252": 1.53, "N152–C252": 1.47, "N160–C252": 1.48, "O246–H253": 0.96}}, {"eV_higher": 1.69, "net_spin_moment_mu_B": 1, "new_bonds_angstrom": {"Si133–C252": 1.92, "Si139–C252": 1.96, "C140–N152": 1.44, "C140–C252": 1.44, "N160–H253": 1.01, "O246–C252": 1.46}, "broken_bonds_angstrom": {"Si133–C140": 2.92, "Si139–C140": 2.47}}, {"eV_higher": 1.81, "net_spin_moment_mu_B": 1, "new_bonds_angstrom": {"C140–C252": 1.52, "N146–H253": 1.03, "N152–C252": 1.45, "O246–C252": 1.4}}, {"eV_higher": 2.74, "net_spin_moment_mu_B": 1, "new_bonds_angstrom": {"C140–C252": 1.52, "N152–C252": 1.45, "O214–H253": 0.99, "O246–C252": 1.42}}, {"eV_higher": 3.26, "net_spin_moment_mu_B": 1, "new_bonds_angstrom": {"C140–C252": 1.53, "N152–C252": 1.48, "O243–H253": 1.01, "O246–C252": 1.39}}]}, "charge −1": {"r²SCAN": [{"eV_higher": 0.37, "net_spin_moment_mu_B": 0, "new_bonds_angstrom": {"C140–C252": 1.61, "N152–C252": 1.56, "N160–C252": 1.56, "C252–H253": 1.1}}, {"eV_higher": 0.86, "net_spin_moment_mu_B": 0, "new_bonds_angstrom": {"C140–C252": 1.58, "N160–C252": 1.54, "O246–C252": 1.46, "C252–H253": 1.08}}, {"eV_higher": 1.08, "net_spin_moment_mu_B": 0, "new_bonds_angstrom": {"Si127–C252": 2.1, "C140–C252": 1.56, "N152–C252": 1.55, "N160–C252": 1.55, "O246–H253": 0.96}}, {"eV_higher": 1.13, "net_spin_moment_mu_B": 0, "new_bonds_angstrom": {"Si133–C252": 2.03, "C140–C252": 1.56, "N152–H253": 1.01, "N160–C252": 1.55, "O246–C252": 1.47}}, {"eV_higher": 1.51, "net_spin_moment_mu_B": 0, "new_bonds_angstrom": {"Si127–C252": 2.04, "C140–C252": 1.45, "N152–C252": 1.36, "N160–H253": 1.02}}, {"eV_higher": 2.35, "net_spin_moment_mu_B": 0, "new_bonds_angstrom": {"Si133–C252": 1.85, "Si139–C252": 1.97, "C140–N152": 1.54, "C140–C252": 1.51, "N160–H253": 1.02, "O246–C252": 1.46}, "broken_bonds_angstrom": {"Si133–C140": 2.92}}]}}, "charges_tried_and_not_held_with_the_passivant": {"r²SCAN": {"+4": "a hole lay in the stack's own filled states, wholly or in part", "+3": "a hole lay in the stack's own filled states, wholly or in part"}}, "run_times": ["r²SCAN relaxation in our DFT code, 56 runs (251 to 252 atoms): 35 to 704 s each on 16 vCPUs (AMD EPYC, AMD EPYC 9755, Intel Xeon, Intel Xeon 6975P-C).", "search of the defect's forms with the learned potential PET-MAD, 6 runs (251 to 252 atoms): 259 to 833 s each on 16 vCPUs (AMD EPYC, Intel Xeon).", "r²SCAN single point with a search for lower states in our DFT code, 11 runs (251 to 252 atoms): 76 to 393 s each on 16 vCPUs (AMD EPYC, Intel Xeon, Intel Xeon 6975P-C).", "r²SCAN rough single points on the proposed forms in our DFT code, 19 runs (251 to 252 atoms): 41 to 98 s each on 16 vCPUs (AMD EPYC, Intel Xeon, Intel Xeon 6975P-C).", "relaxations with a learned potential, and not DFT, 22 runs (251 to 252 atoms): 4 to 14 s each on one shared H100.", "HSE06 relaxation in our DFT code, 8 runs (251 atoms): 246 to 877 s each on 16 vCPUs (AMD EPYC, AMD EPYC 9755, Intel Xeon, Intel Xeon 6975P-C).", "HSE06 single point with a search for lower states in our DFT code, 4 runs (251 to 252 atoms): 25 to 33 s each on one H200.", "HSE06 single point with a search for lower states in our DFT code, 8 runs (251 to 252 atoms): 27 to 36 s each on one H100.", "HISS single point with a search for lower states in our DFT code, 8 runs (251 to 252 atoms): 41 to 51 s each on one H100.", "HISS single point with a search for lower states in our DFT code (251 atoms): 45 s on one H200.", "TASK single point with a search for lower states in our DFT code, 8 runs (251 to 252 atoms): 10 to 18 s each on one H100.", "TASK single point with a search for lower states in our DFT code (251 atoms): 71 s on 16 vCPUs (AMD EPYC).", "r²SCAN relaxation in our DFT code, 53 runs (251 to 252 atoms): 10 to 39 s each on one H100.", "r²SCAN single point with a search for lower states in our DFT code, 3 runs (252 atoms): 11 to 19 s each on one H100.", "HSE06 relaxation in our DFT code, 5 runs (252 atoms): 13 to 20 s each on one H100.", "r²SCAN displacements of hydrogen in our DFT code (252 atoms): 399 s on 16 vCPUs (AMD EPYC 9755).", "HSE06 relaxation in our DFT code, 4 runs (252 atoms): 14 to 22 s each on one H200."]}